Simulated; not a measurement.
{"material": "amorphous SiO₂/largely crystalline HfO₂ with an oxide layer of 75% Ti and 25% W", "family": "dipole layers between amorphous silica and largely crystalline hafnia", "design": {"dopant": "W", "codopant": "Ti", "share": 75}, "added_cations_1e14_per_cm2": {"Ti": 5.44, "W": 1.81}, "method": "Learned potentials made this structure. NEP89 quenched the two films, and PET-MAD relaxed them, and then, with every mass set to 25 u, melted the middle of the stack at 5000 K, held it at 3200 K for 4.5 ps, cooled it to 1400 K in 9 ps and then to 100 K, and relaxed it. r²SCAN at 500 eV (PAW, Γ point, dipole correction) then relaxed it for up to 12 steps, towards 0.12 eV/Å. Atoms tagged 0 stayed where the potentials put them, and those tagged 2 moved as one body. The undoped stacks' and crystalline oxides' values were calculated beforehand in the DFT code, with the same PAW files. A threshold shift is the vacuum step of a blank, which is the same stack with a layer of HfO₂, less this stack's.", "check_against_measurements": "This method missed its check: for six elements, differences between mean shifts were 0.32 V off, where 0.25 was allowed and predicting no change gives 0.44. That supports a large change's direction, and not its size. The other quantities are unchecked. Measured with Ti alone, in other stacks: about +0.25 V for 1 nm of its oxide (Maeng et al., Applied Physics Letters 96, 082905, 2010). No measured shift was compared for W.", "limits": "There is no silicon channel, gate metal or fixed charge, and the layer was put at the interface by hand. The potentials have no explicit long-range electrostatics. PET-MAD's energies favour large dipoles more than r²SCAN's do, so it probably exaggerates differences between layers. The slab's free faces can set its gap. The melt's height is fixed by an assumed volume for each oxide, which the added thickness mostly repeats.", "note": "This is one small glass. Its step scatters from glass to glass by 0.6 to 1.2 V, depending on the layer, so only the mean of many is a prediction. A state's shares are as the DFT code divides it among the atoms, and another division would give other shares.", "zero_of_the_shifts": "The blank only adds HfO₂ to HfO₂, which should shift nothing, yet its vacuum step lies 0.26 ± 0.05 V from that of the stack with no layer, for an unknown cause. So the zero of these shifts is unsure by about that much, and those from the blank were mostly more negative than the measured ones. This layer's mean shift is negative from the blank and positive from the stack with no layer, so the calculation doesn't show which way it moves a threshold.", "threshold_shift_of_all_cells_V": {"mean": -0.244, "standard_error": 0.078, "cells": 125, "mean_from_the_stack_with_no_layer": 0.011}, "r2SCAN": {"vacuum_step_hafnia_less_silica_eV": -0.632, "slab_gap_eV": 2.801, "highest_filled_state_shares": {"O": 0.93, "Si": 0.0, "Hf": 0.06, "W": 0.0, "Ti": 0.01}, "lowest_empty_state_shares": {"O": 0.28, "Si": 0.02, "Hf": 0.01, "W": 0.29, "Ti": 0.4}, "threshold_shift_V": -0.917, "largest_force_left_eV_per_angstrom": 0.088, "dopants": {"Ti": {"effective_coordination_number": 4.75, "oxygen_bond_angstrom": 1.89, "share_of_its_oxygens_on_Si": 0.21, "share_of_its_oxygens_on_Hf": 0.71}, "W": {"effective_coordination_number": 4.5, "oxygen_bond_angstrom": 1.825, "share_of_its_oxygens_on_Si": 0.33, "share_of_its_oxygens_on_Hf": 0.44}}, "Si_O_Si_bridges": 43, "oxygens_on_one_Si": 10, "O_O_bonds": 0}, "structure_from_the_learned_potentials": {"cell_angstrom": [10.5, 10.5, 29.0], "elements": "O O Si O O O O O O O Si O O O Si Si O O Si Si O O Si Si O O Si O Si Si O Si Si Si Si Si O Si Si O Si O Si O O O O O Si O O O O O O Si O O O O O O O Si O O Si O O O O O Hf O O Hf O O O O O Hf Hf Hf O Hf O O O O Hf O O O Hf O O Hf Hf O O O O O O O Hf O O O Hf Hf Hf O O O O O O O O Hf O O O Hf Hf Hf O Hf O Hf O O Hf O O O O Hf Hf Hf O O W O O W Ti O O O O Ti O O Ti O O O Ti Ti Ti O O O O O O O", "tags": "01011101001011010000100101111100011100000000010100001111011111011111100021121221221111222221221111221121121221112112212122112112122221121122122111111111111111111111111111", "positions_angstrom": [[8.918, 8.432, 8.244], [3.476, 0.51, 12.164], [9.775, 1.052, 7.01], [7.893, 9.996, 10.019], [9.246, 5.975, 15.967], [5.689, 0.459, 10.908], [4.837, 8.443, 7.842], [5.584, 7.473, 14.42], [6.283, 1.078, 8.458], [0.777, 1.049, 6.423], [4.726, 8.66, 13.73], [5.702, 6.305, 5.413], [0.918, 0.079, 10.658], [4.861, 6.57, 9.839], [7.134, 6.383, 6.286], [0.24, 2.977, 12.49], [3.78, 4.45, 5.158], [2.109, 9.531, 5.298], [1.842, 8.138, 6.139], [5.511, 2.351, 7.812], [3.168, 8.237, 14.03], [2.535, 3.349, 7.112], [4.111, 5.93, 5.809], [7.768, 3.792, 10.139], [6.579, 3.515, 7.589], [10.338, 9.636, 12.88], [0.441, 1.392, 9.866], [4.075, 4.49, 11.424], [0.539, 9.261, 11.476], [8.618, 8.545, 9.831], [4.159, 5.885, 7.433], [8.142, 3.76, 7.311], [2.794, 3.078, 8.681], [3.569, 0.678, 13.793], [2.471, 4.493, 11.201], [7.776, 6.212, 11.799], [8.94, 2.442, 6.71], [2.239, 0.499, 5.996], [9.228, 8.556, 6.653], [8.087, 7.658, 5.884], [5.133, 6.892, 8.276], [8.111, 5.044, 6.286], [3.501, 2.99, 5.847], [4.367, 2.756, 8.881], [4.866, 2.257, 6.338], [10.284, 2.409, 10.985], [2.849, 6.98, 5.49], [6.25, 4.351, 9.99], [3.508, 9.333, 8.171], [3.264, 0.193, 7.277], [6.653, 6.576, 7.828], [2.259, 8.384, 7.708], [7.783, 7.36, 10.624], [0.701, 6.947, 14.101], [1.79, 3.386, 12.151], [4.374, 10.071, 11.184], [0.204, 7.961, 6.196], [2.32, 4.331, 9.596], [7.627, 2.189, 10.419], [6.141, 5.893, 12.094], [4.844, 8.764, 12.086], [9.942, 4.18, 13.224], [8.663, 4.085, 8.822], [6.92, 0.796, 9.941], [3.647, 9.692, 9.764], [8.377, 4.793, 11.249], [5.285, 5.329, 10.801], [1.811, 1.906, 9.188], [0.152, 1.813, 13.616], [9.102, 10.183, 6.401], [2.8, 1.732, 5.065], [9.939, 0.973, 8.63], [10.364, 8.14, 23.508], [5.289, 8.133, 20.043], [8.812, 2.742, 20.347], [6.863, 2.892, 23.511], [1.626, 5.278, 20.275], [1.616, 4.185, 23.882], [3.363, 1.417, 22.121], [2.179, 0.047, 14.372], [10.362, 9.392, 21.925], [3.363, 2.891, 23.509], [10.387, 7.662, 15.984], [10.168, 9.089, 19.782], [0.136, 4.877, 18.14], [8.431, 6.294, 18.293], [8.614, 1.746, 23.935], [3.363, 6.668, 22.123], [6.864, 6.667, 22.122], [8.612, 9.435, 23.883], [8.614, 5.555, 22.41], [8.494, 10.326, 20.38], [10.364, 6.669, 22.119], [1.612, 1.744, 23.933], [7.232, 2.928, 16.528], [8.612, 5.324, 20.101], [10.169, 9.71, 15.65], [10.492, 3.733, 19.878], [3.364, 8.141, 23.51], [5.113, 1.745, 23.934], [1.422, 0.076, 20.016], [3.482, 7.81, 18.399], [10.363, 1.418, 22.122], [1.828, 4.296, 15.812], [3.425, 2.681, 18.207], [5.114, 6.995, 23.935], [3.409, 3.107, 16.055], [6.862, 9.39, 21.926], [10.362, 4.142, 21.928], [6.478, 6.727, 17.999], [5.143, 1.398, 18.549], [0.326, 3.423, 16.664], [6.865, 8.14, 23.51], [7.104, 2.045, 18.379], [1.5, 8.088, 19.889], [5.109, 4.186, 23.883], [8.61, 4.187, 23.885], [10.171, 7.513, 18.163], [6.864, 1.418, 22.123], [6.778, 9.984, 18.122], [8.616, 6.994, 23.935], [5.113, 0.304, 22.41], [8.244, 7.984, 19.65], [5.222, 2.837, 19.948], [3.363, 4.141, 21.925], [3.468, 4.024, 19.828], [7.207, 3.605, 19.821], [1.612, 0.305, 22.407], [9.648, 10.225, 18.134], [5.113, 5.555, 22.41], [5.113, 9.435, 23.883], [8.612, 0.306, 22.41], [6.863, 4.14, 21.927], [1.819, 2.717, 20.072], [3.344, 9.263, 19.764], [1.611, 9.436, 23.881], [0.081, 2.278, 18.384], [5.126, 5.384, 20.273], [3.364, 9.39, 21.926], [10.364, 2.891, 23.511], [1.719, 6.595, 18.483], [1.612, 5.555, 22.41], [1.612, 6.995, 23.935], [3.381, 0.197, 18.355], [2.154, 6.997, 13.114], [3.444, 5.379, 18.36], [7.605, 4.4, 17.887], [8.257, 10.026, 17.027], [8.763, 4.985, 14.443], [4.582, 4.834, 15.685], [8.4, 6.441, 13.253], [5.202, 0.099, 20.235], [1.79, 5.901, 11.616], [6.934, 9.256, 20.009], [1.718, 1.85, 16.641], [3.518, 5.829, 13.537], [5.303, 5.621, 14.34], [10.047, 8.407, 10.56], [5.325, 2.256, 16.577], [4.81, 10.187, 14.295], [4.952, 6.678, 18.894], [0.424, 0.15, 14.261], [1.827, 1.481, 18.619], [3.7, 2.169, 14.331], [9.089, 3.341, 15.672], [1.856, 8.385, 11.845], [6.967, 4.51, 14.701], [7.883, 0.918, 15.966], [8.22, 8.34, 16.471], [1.618, 7.183, 16.586]]}, "structure_after_r2SCAN": {"cell_angstrom": [10.5, 10.5, 29.0], "elements": "O O Si O O O O O O O Si O O O Si Si O O Si Si O O Si Si O O Si O Si Si O Si Si Si Si Si O Si Si O Si O Si O O O O O Si O O O O O O Si O O O O O O O Si O O Si O O O O O Hf O O Hf O O O O O Hf Hf Hf O Hf O O O O Hf O O O Hf O O Hf Hf O O O O O O O Hf O O O Hf Hf Hf O O O O O O O O Hf O O O Hf Hf Hf O Hf O Hf O O Hf O O O O Hf Hf Hf O O W O O W Ti O O O O Ti O O Ti O O O Ti Ti Ti O O O O O O O", "tags": "01011101001011010000100101111100011100000000010100001111011111011111100021121221221111222221221111221121121221112112212122112112122221121122122111111111111111111111111111", "positions_angstrom": [[8.918, 8.432, 8.244], [3.467, 0.702, 12.037], [9.775, 1.052, 7.01], [7.914, 10.06, 10.004], [9.37, 6.441, 15.846], [5.703, 0.522, 10.896], [4.837, 8.443, 7.842], [5.662, 7.813, 14.391], [6.283, 1.078, 8.458], [0.777, 1.049, 6.423], [4.709, 8.913, 13.699], [5.702, 6.305, 5.413], [0.8, 0.248, 10.773], [4.852, 6.594, 9.84], [7.134, 6.383, 6.286], [0.219, 3.199, 12.352], [3.78, 4.45, 5.158], [2.109, 9.531, 5.298], [1.842, 8.138, 6.139], [5.511, 2.351, 7.812], [3.148, 8.493, 13.986], [2.535, 3.349, 7.112], [4.111, 5.93, 5.809], [7.778, 3.832, 10.144], [6.579, 3.515, 7.589], [10.432, 9.643, 12.967], [0.408, 1.498, 9.851], [4.119, 4.506, 11.428], [0.533, 9.352, 11.498], [8.628, 8.614, 9.813], [4.159, 5.885, 7.433], [8.142, 3.76, 7.311], [2.794, 3.078, 8.681], [3.632, 0.985, 13.647], [2.524, 4.551, 11.174], [7.809, 6.318, 11.716], [8.94, 2.442, 6.71], [2.239, 0.499, 5.996], [9.228, 8.556, 6.653], [8.087, 7.658, 5.884], [5.133, 6.892, 8.276], [8.111, 5.044, 6.286], [3.501, 2.99, 5.847], [4.367, 2.756, 8.881], [4.866, 2.257, 6.338], [10.27, 2.658, 10.83], [2.849, 6.98, 5.49], [6.264, 4.395, 9.99], [3.508, 9.333, 8.171], [3.264, 0.193, 7.277], [6.653, 6.576, 7.828], [2.259, 8.384, 7.708], [7.762, 7.414, 10.512], [0.813, 7.068, 14.004], [1.816, 3.435, 12.092], [4.353, 10.187, 11.133], [0.204, 7.961, 6.196], [2.355, 4.358, 9.574], [7.632, 2.233, 10.429], [6.188, 5.987, 12.068], [4.79, 8.896, 12.048], [10.079, 4.487, 13.079], [8.663, 4.085, 8.822], [6.932, 0.844, 9.94], [3.631, 9.755, 9.734], [8.382, 4.867, 11.228], [5.305, 5.372, 10.811], [1.811, 1.91, 9.174], [-0.062, 2.003, 13.399], [9.102, 10.183, 6.401], [2.8, 1.732, 5.065], [9.939, 0.973, 8.63], [10.589, 8.793, 23.313], [5.485, 8.755, 19.849], [9.043, 3.361, 20.165], [7.088, 3.545, 23.316], [1.842, 5.925, 20.092], [1.841, 4.838, 23.688], [3.588, 2.07, 21.926], [2.215, 0.473, 14.262], [10.587, 10.044, 21.73], [3.588, 3.544, 23.314], [10.563, 8.096, 15.823], [10.303, 9.625, 19.618], [0.511, 5.407, 17.911], [8.533, 6.888, 18.014], [8.839, 2.399, 23.74], [3.588, 7.321, 21.928], [7.09, 7.32, 21.928], [8.837, 10.088, 23.688], [8.839, 6.208, 22.215], [8.707, 10.92, 20.191], [10.589, 7.322, 21.924], [1.837, 2.397, 23.738], [7.447, 3.408, 16.372], [8.839, 5.936, 19.847], [10.3, 10.155, 15.603], [10.716, 4.358, 19.69], [3.589, 8.794, 23.315], [5.338, 2.398, 23.739], [1.706, 0.714, 19.883], [3.651, 8.433, 18.215], [10.588, 2.071, 21.927], [2.078, 4.677, 15.498], [3.645, 3.281, 18.022], [5.339, 7.648, 23.74], [3.614, 3.453, 15.844], [7.088, 10.043, 21.731], [10.588, 4.795, 21.733], [6.593, 7.3, 17.74], [5.359, 1.998, 18.4], [0.604, 3.927, 16.506], [7.09, 8.793, 23.315], [7.321, 2.62, 18.239], [1.67, 8.729, 19.684], [5.334, 4.838, 23.688], [8.835, 4.84, 23.69], [10.36, 8.011, 17.967], [7.089, 2.071, 21.928], [6.985, 10.563, 17.95], [8.841, 7.647, 23.74], [5.338, 0.957, 22.215], [8.416, 8.588, 19.424], [5.437, 3.472, 19.771], [3.588, 4.794, 21.73], [3.699, 4.644, 19.634], [7.439, 4.216, 19.641], [1.837, 0.958, 22.212], [9.852, 10.782, 17.983], [5.338, 6.208, 22.216], [5.338, 10.088, 23.688], [8.837, 0.959, 22.215], [7.088, 4.793, 21.732], [2.054, 3.354, 19.92], [3.534, 9.872, 19.586], [1.836, 10.088, 23.686], [0.321, 2.845, 18.25], [5.328, 6.026, 20.083], [3.589, 10.042, 21.731], [10.589, 3.544, 23.316], [1.915, 7.189, 18.309], [1.838, 6.208, 22.216], [1.837, 7.648, 23.74], [3.622, 0.795, 18.192], [2.264, 7.171, 13.016], [3.655, 5.998, 18.17], [7.777, 4.97, 17.68], [8.472, 10.516, 16.876], [8.971, 5.352, 14.35], [4.795, 5.192, 15.584], [8.486, 6.715, 13.097], [5.446, 0.719, 20.061], [1.897, 5.979, 11.589], [7.116, 9.877, 19.832], [1.944, 2.314, 16.506], [3.748, 6.146, 13.39], [5.493, 5.97, 14.241], [10.032, 8.502, 10.588], [5.555, 2.68, 16.392], [4.822, 10.46, 14.172], [5.114, 7.298, 18.7], [0.46, 0.453, 14.125], [2.059, 2.069, 18.513], [3.888, 2.48, 14.12], [9.342, 3.798, 15.574], [1.904, 8.507, 11.717], [7.191, 4.858, 14.625], [8.104, 1.393, 15.792], [8.382, 8.794, 16.381], [1.812, 7.701, 16.381]]}, "run_times": ["melt and quench of 2 cells with the learned potential PET-MAD, 64 runs (170 atoms): 3,708 to 6,446 s each on 4 vCPUs (AMD EPYC).", "r²SCAN relaxation, 128 runs (170 atoms): 111 to 1,023 s each on 16 vCPUs (AMD EPYC, Intel Xeon).", "HSE06 single point, 4 runs (170 atoms): 633 to 946 s each on 16 vCPUs (AMD EPYC, Intel Xeon)."]}